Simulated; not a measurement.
{"material": "amorphous SiO₂/largely crystalline HfO₂ with an oxide layer of 50% Tb and 50% W", "family": "dipole layers between amorphous silica and largely crystalline hafnia", "design": {"dopant": "W", "codopant": "Tb", "share": 50}, "added_cations_1e14_per_cm2": {"Tb": 3.63, "W": 3.63}, "method": "Learned potentials made this structure. NEP89 quenched the two films, and PET-MAD relaxed them, and then, with every mass set to 25 u, melted the middle of the stack at 5000 K, held it at 3200 K for 4.5 ps, cooled it to 1400 K in 9 ps and then to 100 K, and relaxed it. r²SCAN in our DFT code at 500 eV (PAW, Γ point, dipole correction) then relaxed it for up to 12 steps, towards 0.12 eV/Å. Atoms tagged 0 stayed where the potentials put them, and those tagged 2 moved as one body. The undoped stacks' and crystalline oxides' values were calculated beforehand in our DFT code, with the same PAW files. A threshold shift is the vacuum step of a blank, which is the same stack with a layer of HfO₂, less this stack's. The learned potential is poor for open 4f shells, so it melted Y in place of Tb, and only the DFT relaxation tells the two apart. There Tb is trivalent, with its 4f electrons held in the core, so their levels are left out of the gap.", "check_against_measurements": "This method missed its check: for six elements, differences between mean shifts were 0.32 V off, where 0.25 was allowed and predicting no change gives 0.44. That supports a large change's direction, and not its size. The other quantities are unchecked. No measured shift was compared for Tb. No measured shift was compared for W.", "limits": "There is no silicon channel, gate metal or fixed charge, and the layer was put at the interface by hand. The potentials have no explicit long-range electrostatics. PET-MAD's energies favour large dipoles more than r²SCAN's do, so it probably exaggerates differences between layers. The slab's free faces can set its gap. The melt's height is fixed by an assumed volume for each oxide, which the added thickness mostly repeats.", "note": "This is one small glass. Its step scatters from glass to glass by 0.6 to 1.2 V, depending on the layer, so only the mean of many is a prediction. A state's shares are as our DFT code divides it among the atoms, and another division would give other shares.", "caution": "Some of these results are doubtful; see the notes after them.", "zero_of_the_shifts": "The blank only adds HfO₂ to HfO₂, which should shift nothing, yet its vacuum step lies 0.26 ± 0.05 V from that of the stack with no layer, for an unknown cause. So the zero of these shifts is unsure by about that much, and those from the blank were mostly more negative than the measured ones. This layer's mean shift is negative from the blank and positive from the stack with no layer, so the calculation doesn't show which way it moves a threshold.", "threshold_shift_of_all_cells_V": {"mean": -0.208, "standard_error": 0.063, "cells": 125, "mean_from_the_stack_with_no_layer": 0.048}, "r2SCAN": {"vacuum_step_hafnia_less_silica_eV": -0.571, "slab_gap_eV": 3.759, "highest_filled_state_shares": {"O": 0.96, "Si": 0.0, "Hf": 0.04, "W": 0.0, "Tb": 0.0}, "lowest_empty_state_shares": {"O": 0.39, "Si": 0.01, "Hf": 0.04, "W": 0.56, "Tb": 0.01}, "threshold_shift_V": -0.989, "largest_force_left_eV_per_angstrom": 0.118, "dopants": {"Tb": {"effective_coordination_number": 5.56, "oxygen_bond_angstrom": 2.281, "share_of_its_oxygens_on_Si": 0.1, "share_of_its_oxygens_on_Hf": 0.52}, "W": {"effective_coordination_number": 4.41, "oxygen_bond_angstrom": 1.828, "share_of_its_oxygens_on_Si": 0.05, "share_of_its_oxygens_on_Hf": 0.47}}, "Si_O_Si_bridges": 47, "oxygens_on_one_Si": 2, "O_O_bonds": 0}, "structure_from_the_learned_potentials": {"cell_angstrom": [10.5, 10.5, 30.0], "elements": "O O Si O O O O Si Si O O Si O O O Si O O Si Si Si O O Si O O O Si O O Si Si O O O O O Si Si O O O Si Si O O Si O O Si O O O O O O O O O Si O Si Si O O O O Si Si O O Si O Hf O Hf O Hf Hf O O Hf Hf O O O O Hf O O O O O O O Hf O Hf O Hf O Hf O O Hf O O Hf O O O Hf O Hf O O O O O Hf O O O Hf O O O O Hf Hf O Hf Hf Hf O O O Hf O O O O O Hf O W W O O O O W Tb O O W O O Tb O O Tb O O Tb O O O O O", "tags": "01110100010100111001001000001100110001001010111011101010000110101111011111221112112122221122211211111212211122222222111112111212122112122221122211111111111111111111111111", "positions_angstrom": [[2.293, 9.936, 7.145], [7.904, 0.494, 9.85], [5.106, 7.441, 12.026], [3.099, 5.0, 10.908], [10.026, 10.475, 7.35], [9.389, 6.379, 12.271], [7.614, 9.796, 6.041], [3.198, 8.731, 6.55], [0.568, 2.601, 8.618], [2.868, 9.945, 14.019], [9.346, 1.275, 5.253], [3.335, 10.033, 12.492], [1.461, 1.271, 8.625], [9.196, 4.045, 5.384], [5.596, 2.848, 11.988], [6.356, 5.995, 9.718], [6.551, 6.016, 16.8], [6.15, 9.936, 8.197], [1.002, 10.329, 8.044], [6.896, 3.662, 11.471], [3.392, 6.002, 7.426], [3.493, 7.612, 7.703], [6.657, 7.377, 12.598], [0.441, 7.893, 5.75], [5.853, 1.203, 6.235], [0.282, 7.858, 7.392], [1.754, 5.787, 7.493], [6.083, 5.442, 6.692], [7.739, 6.55, 10.367], [5.336, 0.546, 10.568], [0.398, 6.431, 8.202], [9.341, 2.633, 6.174], [6.402, 4.396, 10.09], [3.705, 2.612, 10.123], [2.081, 8.043, 5.478], [0.166, 2.857, 7.076], [4.703, 9.292, 6.068], [3.057, 4.026, 9.649], [6.062, 10.117, 6.58], [10.09, 9.16, 5.169], [2.58, 4.358, 13.453], [6.029, 2.026, 8.696], [2.793, 5.541, 12.407], [9.2, 10.286, 5.945], [0.769, 9.467, 9.383], [1.512, 3.753, 9.236], [0.575, 9.836, 10.936], [9.614, 5.577, 7.606], [10.116, 0.624, 11.235], [4.599, 1.842, 11.219], [9.718, 2.487, 9.475], [6.267, 6.156, 8.135], [4.076, 6.474, 12.824], [4.55, 5.86, 6.225], [2.063, 10.0, 11.527], [10.116, 6.56, 5.238], [7.469, 5.895, 5.919], [5.995, 3.833, 6.696], [8.076, 2.392, 7.153], [6.375, 0.567, 9.332], [4.479, 8.951, 12.117], [9.087, 5.544, 6.03], [8.963, 1.53, 10.521], [3.85, 4.76, 8.396], [10.412, 8.533, 11.584], [1.484, 6.498, 12.223], [5.2, 6.871, 10.483], [0.164, 6.947, 11.424], [6.465, 2.39, 7.178], [8.105, 2.576, 11.417], [0.326, 6.54, 9.82], [7.803, 6.355, 11.996], [4.741, 7.244, 19.063], [8.242, 0.74, 20.675], [4.717, 0.51, 22.822], [8.209, 1.772, 24.401], [3.078, 1.852, 20.436], [10.027, 8.569, 19.506], [4.734, 7.002, 17.017], [6.455, 2.923, 24.83], [4.702, 9.781, 19.339], [6.44, 8.57, 19.505], [9.955, 4.358, 23.298], [9.999, 4.582, 21.127], [4.716, 5.76, 22.816], [9.962, 0.482, 24.775], [1.205, 0.516, 22.817], [4.711, 7.02, 24.398], [6.826, 0.784, 16.116], [10.204, 0.401, 16.961], [9.964, 8.173, 24.828], [8.212, 8.488, 23.014], [4.714, 8.487, 23.009], [6.335, 1.893, 20.728], [0.704, 1.96, 14.918], [4.71, 1.772, 24.401], [6.508, 4.568, 21.155], [4.7, 5.868, 20.691], [2.352, 2.864, 16.693], [1.234, 5.89, 20.696], [1.229, 9.78, 19.326], [1.206, 1.773, 24.4], [6.541, 9.888, 21.165], [1.206, 3.24, 23.008], [1.208, 7.023, 24.394], [2.917, 4.628, 21.078], [4.995, 1.948, 18.252], [9.92, 3.309, 19.367], [6.465, 0.482, 24.772], [4.709, 3.234, 23.006], [2.958, 5.73, 24.76], [9.962, 9.61, 23.301], [8.204, 5.766, 22.817], [2.957, 4.353, 23.296], [8.206, 3.239, 23.01], [1.2, 5.763, 22.814], [1.047, 1.995, 18.844], [3.003, 7.126, 20.936], [6.447, 7.088, 20.929], [2.956, 8.599, 19.569], [4.369, 8.279, 15.452], [2.959, 8.17, 24.826], [3.008, 8.367, 17.5], [6.601, 3.402, 19.386], [8.196, 7.916, 15.557], [6.46, 5.731, 24.774], [8.102, 7.163, 19.014], [6.459, 8.172, 24.831], [4.691, 0.706, 20.745], [6.464, 9.606, 23.304], [8.217, 0.515, 22.819], [1.257, 0.808, 20.631], [8.207, 5.954, 20.724], [6.458, 4.357, 23.3], [9.907, 9.902, 21.148], [9.956, 2.924, 24.828], [2.959, 0.481, 24.768], [8.21, 7.02, 24.402], [2.958, 2.922, 24.826], [6.864, 3.453, 17.123], [9.932, 7.114, 20.899], [1.211, 8.49, 23.004], [9.955, 5.732, 24.77], [2.962, 9.606, 23.301], [7.308, 4.865, 12.462], [2.739, 9.13, 15.755], [5.82, 2.142, 16.64], [10.019, 1.91, 20.884], [2.4, 0.25, 16.44], [9.997, 3.152, 17.18], [9.487, 5.718, 16.686], [8.173, 6.868, 16.981], [8.323, 9.842, 16.819], [4.818, 2.596, 15.257], [8.238, 2.06, 19.102], [0.665, 1.904, 16.717], [8.248, 4.591, 19.228], [3.754, 1.155, 12.45], [1.151, 6.448, 17.128], [2.947, 9.91, 21.214], [1.043, 4.724, 18.98], [2.769, 2.54, 14.465], [3.24, 5.731, 16.999], [9.748, 8.187, 17.522], [2.929, 3.448, 18.793], [8.24, 9.808, 19.167], [1.242, 7.297, 19.142], [1.367, 8.048, 15.473], [4.872, 4.496, 19.18], [6.562, 8.524, 17.482]]}, "structure_after_r2SCAN": {"cell_angstrom": [10.5, 10.5, 30.0], "elements": "O O Si O O O O Si Si O O Si O O O Si O O Si Si Si O O Si O O O Si O O Si Si O O O O O Si Si O O O Si Si O O Si O O Si O O O O O O O O O Si O Si Si O O O O Si Si O O Si O Hf O Hf O Hf Hf O O Hf Hf O O O O Hf O O O O O O O Hf O Hf O Hf O Hf O O Hf O O Hf O O O Hf O Hf O O O O O Hf O O O Hf O O O O Hf Hf O Hf Hf Hf O O O Hf O O O O O Hf O W W O O O O W Tb O O W O O Tb O O Tb O O Tb O O O O O", "tags": "01110100010100111001001000001100110001001010111011101010000110101111011111221112112122221122211211111212211122222222111112111212122112122221122211111111111111111111111111", "positions_angstrom": [[2.293, 9.936, 7.145], [7.929, 0.49, 9.808], [5.144, 7.454, 11.982], [3.109, 5.008, 10.897], [10.026, 10.475, 7.35], [9.414, 6.357, 12.25], [7.614, 9.796, 6.041], [3.198, 8.731, 6.55], [0.568, 2.601, 8.618], [2.994, 9.632, 14.009], [9.346, 1.275, 5.253], [3.353, 9.963, 12.5], [1.461, 1.271, 8.625], [9.196, 4.045, 5.384], [5.565, 2.856, 12.03], [6.367, 5.972, 9.715], [6.914, 5.564, 16.511], [6.15, 9.936, 8.197], [1.002, 10.329, 8.044], [6.872, 3.655, 11.483], [3.392, 6.002, 7.426], [3.493, 7.612, 7.703], [6.695, 7.386, 12.552], [0.441, 7.893, 5.75], [5.853, 1.203, 6.235], [0.282, 7.858, 7.392], [1.754, 5.787, 7.493], [6.083, 5.442, 6.692], [7.765, 6.495, 10.349], [5.381, 0.563, 10.582], [0.398, 6.431, 8.202], [9.341, 2.633, 6.174], [6.37, 4.376, 10.098], [3.694, 2.593, 10.167], [2.081, 8.043, 5.478], [0.166, 2.857, 7.076], [4.703, 9.292, 6.068], [3.067, 4.013, 9.658], [6.062, 10.117, 6.58], [10.09, 9.16, 5.169], [2.657, 4.405, 13.468], [6.029, 2.026, 8.696], [2.83, 5.566, 12.396], [9.2, 10.286, 5.945], [0.785, 9.477, 9.391], [1.525, 3.743, 9.234], [0.583, 9.842, 10.949], [9.614, 5.577, 7.606], [10.105, 0.62, 11.239], [4.599, 1.815, 11.254], [9.724, 2.495, 9.485], [6.267, 6.156, 8.135], [4.119, 6.492, 12.777], [4.55, 5.86, 6.225], [2.062, 10.02, 11.552], [10.116, 6.56, 5.238], [7.469, 5.895, 5.919], [5.995, 3.833, 6.696], [8.076, 2.392, 7.153], [6.39, 0.571, 9.328], [4.518, 8.956, 11.988], [9.087, 5.544, 6.03], [8.961, 1.528, 10.517], [3.85, 4.76, 8.396], [10.42, 8.531, 11.584], [1.515, 6.514, 12.213], [5.227, 6.876, 10.445], [0.187, 6.947, 11.423], [6.465, 2.39, 7.178], [8.063, 2.551, 11.401], [0.335, 6.541, 9.816], [7.83, 6.338, 11.983], [5.253, 6.716, 18.944], [8.781, 0.185, 20.579], [5.27, -0.015, 22.726], [8.762, 1.246, 24.305], [3.624, 1.318, 20.401], [10.64, 8.103, 19.365], [5.18, 6.667, 16.834], [7.008, 2.398, 24.734], [5.268, 9.265, 19.276], [6.963, 8.026, 19.408], [10.508, 3.832, 23.203], [10.556, 4.074, 21.041], [5.269, 5.234, 22.72], [10.515, -0.044, 24.679], [1.758, -0.01, 22.722], [5.264, 6.494, 24.302], [7.248, 0.291, 16.01], [10.695, -0.1, 16.839], [10.518, 7.647, 24.732], [8.765, 7.962, 22.919], [5.267, 7.961, 22.914], [6.864, 1.364, 20.611], [1.284, 1.558, 14.848], [5.263, 1.246, 24.305], [7.055, 4.043, 21.048], [5.244, 5.353, 20.584], [2.81, 2.565, 16.663], [1.771, 5.382, 20.588], [1.8, 9.284, 19.223], [1.76, 1.247, 24.304], [7.099, 9.358, 21.073], [1.759, 2.714, 22.912], [1.761, 6.497, 24.299], [3.447, 4.098, 20.953], [5.443, 1.443, 18.107], [10.462, 2.759, 19.297], [7.018, -0.044, 24.677], [5.262, 2.708, 22.91], [3.511, 5.205, 24.664], [10.515, 9.084, 23.206], [8.758, 5.24, 22.722], [3.51, 3.827, 23.2], [8.759, 2.713, 22.914], [1.753, 5.238, 22.719], [1.601, 1.455, 18.783], [3.544, 6.595, 20.854], [6.968, 6.584, 20.878], [3.527, 8.081, 19.488], [4.736, 7.966, 15.256], [3.512, 7.644, 24.73], [3.668, 8.104, 17.437], [7.147, 2.873, 19.282], [8.674, 7.443, 15.444], [7.013, 5.205, 24.678], [8.372, 6.488, 18.817], [7.012, 7.646, 24.736], [5.243, 0.174, 20.676], [7.018, 9.08, 23.208], [8.77, -0.011, 22.723], [1.803, 0.284, 20.561], [8.719, 5.424, 20.609], [7.011, 3.831, 23.204], [10.466, 9.374, 21.044], [10.51, 2.398, 24.732], [3.512, -0.045, 24.672], [8.764, 6.494, 24.306], [3.511, 2.396, 24.73], [7.377, 2.939, 17.049], [10.429, 6.598, 20.669], [1.764, 7.964, 22.908], [10.508, 5.206, 24.674], [3.515, 9.08, 23.205], [7.315, 4.858, 12.458], [3.147, 8.794, 15.734], [6.281, 1.683, 16.519], [10.559, 1.377, 20.82], [2.846, -0.084, 16.491], [10.546, 2.613, 17.138], [9.835, 5.154, 16.515], [8.55, 6.328, 16.832], [8.791, 9.328, 16.696], [5.284, 2.23, 15.153], [8.784, 1.497, 19.018], [1.227, 1.374, 16.64], [8.809, 4.02, 19.157], [3.797, 1.086, 12.496], [1.509, 5.855, 17.028], [3.491, 9.375, 21.125], [1.555, 4.221, 18.884], [3.194, 2.625, 14.49], [3.679, 5.431, 16.734], [10.173, 7.57, 17.477], [3.466, 2.904, 18.798], [8.779, 9.23, 19.072], [1.834, 6.799, 19.003], [1.795, 7.674, 15.588], [5.428, 3.981, 19.081], [7.019, 8.044, 17.356]]}, "notes_on_the_results": {"known_limit": "Where our DFT code holds a lanthanide's 4f shell in the core, it uses pslibrary's PAW files with an added f projector. That projector was set by agreement with VASP, so a repeat in VASP isn't wholly independent. "}, "run_times": ["melt and quench of 2 cells with the learned potential PET-MAD, 64 runs (170 atoms): 2,822 to 5,839 s each on 4 vCPUs (AMD EPYC, Intel Xeon).", "r²SCAN relaxation in our DFT code, 128 runs (170 atoms): 163 to 1,241 s each on 16 vCPUs (AMD EPYC, Intel Xeon).", "HSE06 single point in our DFT code, 3 runs (170 atoms): 606 to 1,069 s each on 16 vCPUs (AMD EPYC, Intel Xeon)."]}